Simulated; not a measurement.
{"formula": "CaIrGa3Al", "space_group": "Pmma", "property": "electric field gradients and quadrupole couplings", "method": {"name": "r²SCAN", "program": "dft", "known_error": "In our tests on 74 crystals, 83 quadrupole couplings of various elements lay typically 10% from the measured ones, and within 25% four times in five, though small ones can be far off."}, "notes": ["Spin–orbit coupling is left out, which can move the gradients at and beside Ir. In our tests it moved some heavy elements' by next to nothing, and Bi's in Bi₂Se₃ by over half."], "caution": "Some of these results are doubtful; see the notes after them.", "values": {"sites": null}, "structure": {"cell": {"a": 7.948, "b": 4.001, "c": 6.926}, "sites": [["Ca", "2e", 0.25, 0, 0.3864], ["Ir", "2e", 0.25, 0, 0.8113], ["Ga", "2a", 0, 0, 0], ["Ga", "4j", 0.0556, 0.5, 0.6903], ["Al", "2f", 0.25, 0.5, 0.0421]], "relaxed_in": "r²SCAN", "starting_structure": "a calculated one from the Open Quantum Materials Database"}, "ground_state": {"method": "r²SCAN", "program": "dft", "energy_above_hull_meV_per_atom": 103, "magnetic_order": "none"}, "notes_on_the_results": {"notes": ["The gradients are for atoms at rest. Vzz is the tensor's principal value of largest size, in 10²¹ V/m², and η its asymmetry. C_Q is the size of eQVzz/h, for ¹⁹¹Ir, which has spin 3/2 and Q = +816 mb (Stone, IAEA, INDC(NDS)-0833, 2021). A site's number counts its element's sites in the structure's order. None is given as a value, since a gradient at Ir didn't settle.", "The gradient at Ir didn't settle, since its Vzz of about +1.30 changes by 0.33 on a coarser mesh of k-points.", "Vzz at other sites: Ca −2.31 (with η = 0.94, so of unsure sign), Ga1 −19.0, Ga2 +5.00, Al +2.19.", "At another element's site that isn't called unsure, a coarser mesh of k-points may change the gradient by up to a quarter, or by 0.04 × 10²¹ V/m² where it is small."]}, "run_times": {"this_property": ["r²SCAN single point with electric field gradients (12 atoms, 840 k-points, 800 eV cutoff): 59 s on 16 vCPUs (Intel Xeon).", "r²SCAN single point with electric field gradients (12 atoms, 400 k-points, 800 eV cutoff): 2.1 min on 4 vCPUs (Intel Xeon).", "Together these used 24 vCPU-minutes."]}}